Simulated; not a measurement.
{"material": "Co₂Al₅", "family": "compounds of solder joints and wire bonds", "design": {"compound": "Co2Al5", "pad": "Co", "solder": "Al"}, "formula": "Co2Al5", "started_from": "a measured structure of the plain compound (Bradley and Cheng, Zeitschrift für Kristallographie, 1938; Crystallography Open Database 1010445)", "space_group_of_that_start": "P6_3/mmc", "method": "r²SCAN, at 0 K, with the cell and atoms relaxed and without spin–orbit coupling", "check_against_measurements": {"summary": "For plain compounds the change of volume passed its check against diffraction, where differences between two missed by 1.6 percentage points (root mean square, 106 crystals), or 2.1 for those of Fe and Co (19). Differences in the heat missed calorimetry's by 11 kJ for each mole of atoms on 44 crystals, and by 9 on 8 of Fe and Co. Young's modulus was compared with measurements on 15, one of them calculated in another structure, while Fe₃Al, tried later, gave no value. The energy above rivals is unchecked.", "properties": {"change of volume": {"bar": "met", "least_change_taken_as_resolved": "2.2 percentage points"}, "heat of reaction": {"bar": "missed, with an error in a change of 11 kJ for each mole of atoms, against a bar of 8 and 27 for predicting no change", "least_change_taken_as_resolved": "11.1 kJ/mol of atoms"}, "Young's modulus": {"bar": "missed, with an error in a ratio of a factor of 1.33, against a bar of 1.22 and 1.58 for predicting no change", "least_change_taken_as_resolved": "34%"}}}, "warnings": "The compound is in the lowest of the ordered structures that were tried, which isn't always the one that is known, and it may form only when hot or under pressure. Most measured compounds of Cu, Ni, Fe and Co give out more heat than is calculated, so a positive heat needn't mean that one doesn't form. The rivals are the elements and a list of binary compounds, calculated in the same way, with no solid solutions or ternary compounds. Phonons aren't tested.", "volume_change_on_forming_from_the_solid_elements_percent": -6.42, "heat_of_formation_kJ_per_mole_of_atoms": -40.23, "energy_above_its_rivals_kJ_per_mole_of_atoms": -4.39, "rivals_lowest_mixture_by_shares_of_the_atoms": {"Co2Al9": 0.673, "CoAl": 0.327}, "largest_move_of_an_atom_on_relaxing_angstrom": 0.03, "largest_strain_of_the_cells_shape_percent": 0.2, "passes_the_test_of_stability": true, "test_of_stability": "On relaxing, no atom moves by over 0.6 Å and the cell's shape strains by at most 12%. The crystal also lies at most 5 kJ for each mole of atoms above its rivals, or, if the compound without additives already lies above its own rivals, at most 5 kJ more than that.", "volume_cubic_angstrom_per_atom": 13.476, "density_g_per_cm3": 4.45, "structure_before_relaxing": {"cell_angstrom": [[7.656, 0.0, 0.0], [-3.828, 6.6303, 0.0], [0.0, 0.0, 7.539]], "symbols": ["Co", "Co", "Co", "Co", "Co", "Co", "Co", "Co", "Al", "Al", "Al", "Al", "Al", "Al", "Al", "Al", "Al", "Al", "Al", "Al", "Al", "Al", "Al", "Al", "Al", "Al", "Al", "Al"], "fractional_positions": [[0.33333, 0.66667, 0.25], [0.66667, 0.33333, 0.75], [0.872, 0.744, 0.25], [0.128, 0.256, 0.75], [0.128, 0.872, 0.75], [0.872, 0.128, 0.25], [0.256, 0.128, 0.25], [0.744, 0.872, 0.75], [0.0, 0.0, 0.0], [0.0, 0.0, 0.5], [0.533, 0.066, 0.25], [0.467, 0.934, 0.75], [0.467, 0.533, 0.75], [0.533, 0.467, 0.25], [0.934, 0.467, 0.25], [0.066, 0.533, 0.75], [0.196, 0.392, 0.061], [0.804, 0.608, 0.939], [0.804, 0.196, 0.561], [0.196, 0.804, 0.439], [0.608, 0.804, 0.061], [0.392, 0.196, 0.939], [0.804, 0.608, 0.561], [0.196, 0.392, 0.439], [0.196, 0.804, 0.061], [0.804, 0.196, 0.939], [0.392, 0.196, 0.561], [0.608, 0.804, 0.439]]}, "structure_after_relaxing": {"cell_angstrom": [[7.6115, 0.0, 0.0], [-3.8058, 6.5918, 0.0], [0.0, 0.0, 7.5206]], "symbols": ["Co", "Co", "Co", "Co", "Co", "Co", "Co", "Co", "Al", "Al", "Al", "Al", "Al", "Al", "Al", "Al", "Al", "Al", "Al", "Al", "Al", "Al", "Al", "Al", "Al", "Al", "Al", "Al"], "fractional_positions": [[0.33333, 0.66667, 0.25], [0.66667, 0.33333, 0.75], [0.8731, 0.7462, 0.25], [0.1269, 0.2538, 0.75], [0.1269, 0.8731, 0.75], [0.8731, 0.1269, 0.25], [0.2538, 0.1269, 0.25], [0.7462, 0.8731, 0.75], [0.0, 0.0, 0.0], [0.0, 0.0, 0.5], [0.53182, 0.06364, 0.25], [0.46818, 0.93636, 0.75], [0.46818, 0.53182, 0.75], [0.53182, 0.46818, 0.25], [0.93636, 0.46818, 0.25], [0.06364, 0.53182, 0.75], [0.19382, 0.38763, 0.06106], [0.80618, 0.61237, 0.93894], [0.80618, 0.19382, 0.56106], [0.19382, 0.80618, 0.43894], [0.61237, 0.80618, 0.06106], [0.38763, 0.19382, 0.93894], [0.80618, 0.61237, 0.56106], [0.19382, 0.38763, 0.43894], [0.19382, 0.80618, 0.06106], [0.80618, 0.19382, 0.93894], [0.38763, 0.19382, 0.56106], [0.61237, 0.80618, 0.43894]]}, "hill_moduli_GPa": {"young": 231.6, "bulk": 138.5, "shear": 94.8}, "elastic_constants_in_the_relaxed_structures_axes_GPa": [[250.7, 90.4, 69.7, -0.0, -0.0, -0.0], [90.4, 250.7, 69.7, 0.0, -0.0, -0.0], [69.7, 69.7, 286.1, 0.0, 0.0, -0.0], [-0.0, 0.0, 0.0, 106.3, -0.0, 0.0], [-0.0, -0.0, 0.0, -0.0, 106.3, -0.0], [-0.0, -0.0, -0.0, 0.0, -0.0, 80.2]], "elasticity": "Voigt order xx, yy, zz, yz, xz, xy, with engineering shears, from stresses under strains of about 1% with the atoms relaxed. The moduli are Hill's means for random grains.", "run_times": ["r²SCAN relaxation of the cell, 2 runs (28 atoms): 12 to 60 s each on 16 vCPUs (AMD EPYC).", "r²SCAN relaxation in a strained cell, 5 runs (28 atoms): 39 to 224 s each on 16 vCPUs (AMD EPYC).", "r²SCAN bands in the DFT code (28 atoms): 17 s on 16 vCPUs (AMD EPYC)."]}